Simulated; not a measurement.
{"formula": "ScCo4Sn6", "space_group": "I-42m", "property": "plasma frequency and Fermi velocity", "method": {"name": "r²SCAN", "program": "The DFT code and BoltzTraP2 26.3.1", "known_error": "In our tests on 28 metals, its plasma frequencies missed the measured ones by 13% in the median and were mostly too high, most of all in the magnets Fe and FeSn, at 1.7 and 2.6 times the measured."}, "notes": ["BoltzTraP2 interpolated the bands from 244 irreducible k-points. The sums over the Fermi surface are at 300 K, without spin–orbit coupling. The plasma frequency is Drude's, unscreened. All electrons are taken to have one mean free path λ, which isn't calculated. Correlations that make electrons heavier are left out.", "These are the figures of the magnetic order that is given, and can change much with that order.", "The remaining notes are on the crystal's structure and ground state.", "r²SCAN puts the magnetic metals Cr, Fe and Co too low in energy beside many of their compounds, so one that has been made can seem unstable, most of all where that element is among its competing phases. r²SCAN puts grey tin, the reference for Sn, about 0.1 eV per atom too far below white tin, the metal (against the real difference in Mehl et al., arXiv:2010.07168). So a metal's formation energy can be about 0.1 eV too high for each Sn atom, as our fit to measured intermetallics also finds, with a wide scatter. That changes its energy above the hull only where elemental Sn is a competing phase."], "caution": "The crystal's structure or ground state is in some doubt; see the notes after the results.", "structure": {"cell": {"a": 6.589, "c": 9.313}, "sites": [["Sc", "2a", 0, 0, 0], ["Co", "8i", 0.177, 0.177, 0.4284], ["Sn", "4c", 0, 0.5, 0], ["Sn", "8i", 0.1675, 0.1675, 0.7115]], "relaxed_in": "r²SCAN", "starting_structure": "a calculated one from the Open Quantum Materials Database"}, "values": {"plasma_frequency_eV": 2.77, "rms_fermi_velocity_1e5_m_per_s": 3.6, "resistivity_times_mean_free_path_1e-16_ohm_m2": 24.3, "lowest_plasma_frequency_eV": 2.48, "highest_plasma_frequency_eV": 2.9, "resistivity_times_mean_free_path_along_best_axis_1e-16_ohm_m2": 22.4, "resistivity_times_mean_free_path_along_worst_axis_1e-16_ohm_m2": 29.3, "spin_polarisation_of_current_percent": 37}, "ground_state": {"method": "r²SCAN", "program": "dft", "energy_above_hull_meV_per_atom": 56, "magnetic_order": "ferromagnetic"}, "notes_on_the_results": {"notes": ["The plasma frequency is 2.90 eV in the ab plane and 2.48 along c, with a root mean square of 2.77.", "The resistivity times λ is 22.4 × 10⁻¹⁶ Ω m² in the ab plane and 29.3 along c, with a harmonic mean of 24.3.", "The mean plasma frequency is 2.29 eV for the majority spin and 1.56 eV for the minority spin, which add in squares. In these sums the two spins have 0.22 and 0.19 states per eV and atom, with root-mean-square velocities of 4.08 and 2.96 × 10⁵ m/s. With one relaxation time, the current's spin polarisation is 37%, in favour of the majority spin.", "The remaining notes are on the crystal's structure and ground state.", "DFT often gives a metal weak moments that the real one lacks, so this one's may not be real."]}, "run_times": {"this_property": ["r²SCAN single point with band energies, 5 runs (11 atoms, 432 k-points, spin-polarised): from 21 s (bands at 40 k-points) to 72 s (bands at 320 k-points) on 16 vCPUs (AMD EPYC), summing to 4.0 min.", "BoltzTraP2, band interpolation and Boltzmann transport, 3 runs (11 atoms): from 3 s (9 bands, 40 irreducible k-points) to 5 s (10 bands, 244 irreducible k-points) on 4 vCPUs (Intel Xeon), summing to 12 s.", "Together these used 65 vCPU-minutes."]}}